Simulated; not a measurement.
{"formula": "RbKMn2Br6", "space_group": "C2/c", "property": "band gap", "method": {"name": "HSE06, without phonons or spin–orbit coupling", "program": "dft", "known_error": "We have no test on such salts of divalent manganese, and in our tests on ten ionic halides without moments, to which it gave 4 to 6 eV, HSE06 was 1.1 to 2.6 eV narrower than the measured band gap."}, "notes": ["Excitations within a partly filled d shell can absorb light far below this gap.", "The remaining notes are on the crystal's structure and ground state.", "r²SCAN+U+rVV10 can choose the wrong magnetic order, or give one to a crystal that really has none."], "values": {"band_gap_eV": 4.88, "gap_type": "direct", "valence_top_at": "Γ", "conduction_bottom_at": "Γ", "least_direct_gap_eV": 4.88, "sizes_of_the_largest_moments_within_atomic_spheres_μB": {"Mn": 4.41}}, "structure": {"cell": {"a": 14.901, "b": 12.437, "c": 7.825, "beta": 105.47}, "sites": [["Rb", "4e", 0, 0.1782, 0.25], ["K", "4e", 0, 0.6026, 0.25], ["Mn", "8f", 0.2146, 0.0924, 0.741], ["Br", "8f", 0.1142, 0.4038, 0.1532], ["Br", "8f", 0.1359, 0.0418, -0.0093], ["Br", "8f", 0.1556, 0.2713, 0.6308]], "relaxed_in": "r²SCAN+U+rVV10 (U = 1.7 eV on Mn)", "starting_structure": "a calculated one from the Alexandria database"}, "ground_state": {"method": "r²SCAN+U+rVV10", "program": "dft", "energy_above_hull_meV_per_atom": 75, "band_gap_eV": 4.19, "magnetic_order": "antiferromagnetic"}, "run_times": {"this_property": ["HSE06 single point with band energies (20 atoms, 9 k-points, bands at 1 k-point, spin-polarised): 11 min on 16 vCPUs (Intel Xeon)."]}}